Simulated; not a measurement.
{"material": "Fe on 3C-SiC(001)", "family": "contacts to silicon carbide", "design": {"semiconductor": "3C-SiC", "face": "(001)", "contact": "Fe"}, "method": "Our DFT code. The contact is strained by up to 7% to fit the semiconductor's face, in up to eight orientations. For each, the learned potential PET-MAD searches where the two crystals end and how their outer atoms lie. Cells are ranked by its interface energy plus its energy for straining 1 nm of the contact. The lowest four, of those within 0.4 J/m² of the lowest, are relaxed in r²SCAN with PAW at 480 eV. Each alternates semiconductor and contact, with no vacuum and two interfaces, which are searched separately. Unless the face is polar, its barrier is the mean of the two. The electrostatic potential in the semiconductor's middle places the bulk's HSE06 band edges against r²SCAN's Fermi level, and the result is the mean over the cells. A cell's k-mesh is shifted to leave out the zone's centre and its other high-symmetry points, so that r²SCAN's narrow gap holds the Fermi level back less. VASP supplied the edges' small steps from the k-mesh to the true extrema, and the valence edge's rise by spin–orbit coupling.", "check_against_measurements": {"summary": "This method failed its comparison with measurements on such contacts. Against 8 published barriers of cleanly laid or reacted contacts on bare 6H-SiC, it was 0.39 eV off (root mean square), and 0.18 eV too high on average. Seven more, on oxygen-covered 3C-SiC, were 0.71 eV too low. Over all 15, the difference between two contacts was 0.51 eV off, which is worse than the 0.41 eV of predicting none, and had the right sign in only 12 of 23 pairs that differ by 0.2 eV or more. Most compounds, and interface energies, are unchecked. The calculated gaps are 0.11 to 0.14 eV under the measured ones in Hara's thesis (Kyoto University). So these values are this method's, and aren't known to be a real contact's.", "properties": {}}, "no_result": "1 of its 1 cells gave no result, as their electrons didn't reach self-consistency, their distances or energies were impossible, or their runs were lost.", "run_times": ["structure search with the learned potential PET-MAD, 5 runs (124 to 239 atoms): 721 to 872 s each on 16 vCPUs (AMD EPYC)."]}